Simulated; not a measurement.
{"formula": "Sr3CaO4", "space_group": "Cmmm", "property": "point defect", "of": {"defect": "interstitial Sr"}, "method": {"name": "DD-RSH-CAM supercell at one k-point, with the atoms held where r²SCAN left them after a search in PBEsol, and corrected for its size", "program": "VASP 6.6.1, with our DFT code for the band gap and the permittivities, and pydefect 0.10.1 for the correction"}, "notes": ["Charges from +2 to 0 were calculated, in a supercell of 48 atoms whose images lie 9.5 Å apart. There, at one mean-value k-point, away from Γ, VASP relaxed seven defect structures with PBEsol, and then, with r²SCAN, the best at each charge that the defect held. A relaxation stops, often at its first step in the second functional, once it is predicted to gain under 4 meV more in the first or 8 meV in the second, and that gain is counted. One that runs out of steps may have up to 50 meV left. The size correction (after Kumagai and Oba) uses a static permittivity of 17.9 to 18.6 by axis.", "Only its likeliest places were calculated, so a lower one may have been missed.", "The remaining notes are on the crystal's structure and ground state.", "The gap in r²SCAN is typically 20 to 30% too narrow, by our tests."], "caution": "Some of these results are doubtful; see the notes after them.", "values": {"stable_charges": null, "transition_levels": null}, "structure": {"cell": {"a": 7.181, "b": 10.146, "c": 3.587}, "sites": [["Sr", "2a", 0, 0, 0], ["Sr", "4f", 0.25, 0.25, 0.5], ["Ca", "2b", 0.5, 0, 0], ["O", "4h", 0.2589, 0, 0.5], ["O", "4i", 0, 0.2551, 0]], "relaxed_in": "r²SCAN", "starting_structure": "a calculated one from the Alexandria database"}, "ground_state": {"method": "r²SCAN", "program": "our DFT code", "energy_above_hull_meV_per_atom": 27, "magnetic_order": "none"}, "notes_on_the_results": {"notes": ["VASP then ran DD-RSH-CAM on three of the defect's structures and on the perfect cell, with the atoms held. Those are the states that were stable in r²SCAN or might become so, and the hybrid hasn't tested any other charge. The valence-band top is the perfect cell's highest level, moved by r²SCAN's step from its k-point to the true top, and the gap of 6.4 eV is DD-RSH-CAM's by our DFT code. DD-RSH-CAM's share of exact exchange falls from 100% at short range to 28% at long range, which is the inverse of the crystal's electronic permittivity, and is half way between at 0.3 Å.", "Its levels in DD-RSH-CAM aren't settled, since at a charge of +1 a carrier has a wide orbital, which in so small a cell gains up to 0.5 eV too much by exchange with itself.", "Counting from the valence-band top, the study from r²SCAN's energies, in HSE06's gap of 4.8 eV, has (+2/+1) not settled; (+1/0) not settled. Not all of that study's levels are settled.", "These further numbers aren't settled. By DD-RSH-CAM's own states, at +2, +1 and 0, (+2/+1) lies 0.61 eV below the conduction-band bottom. The energy of an electron in a wide orbital depends on the cell. At its one k-point, the perfect crystal's lowest empty level lies 0.47 eV above the conduction-band bottom, and the electron gains up to 0.54 eV by exchange with itself."], "on_the_method": {"known_error": "This sort of defect wasn't checked systematically, but donors' levels deeper than 0.1 eV were 0.4 eV from measured ones on average, and anion vacancies' 0.2 eV."}}, "run_times": {"this_property": ["Our DFT code, r²SCAN DFPT permittivity and Born charges with their ground state (8 atoms, 80 k-points, further k-points of its own for the field's response): 17 s on 4 vCPUs (AMD EPYC).", "Our DFT code, RPA@r²SCAN dielectric matrix at one q-point with its ground state (8 atoms, 9 k-points, 1,173 empty bands, 150 eV screening cutoff): 17 s on 16 vCPUs (AMD EPYC).", "Our DFT code, DD-RSH-CAM single point (8 atoms, 54 k-points): 18 s on 16 vCPUs (AMD EPYC).", "Our DFT code, DD-RSH-CAM's screened stand-in single point with band energies, 2 runs (8 atoms, 54 k-points, bands at 1 k-point): 23 to 26 s each on 16 vCPUs (AMD EPYC).", "Our DFT code, r²SCAN single point (8 atoms, 80 k-points): 5 s on 4 vCPUs (AMD EPYC).", "Our DFT code, HSE06 single point with band energies, 2 runs (8 atoms, 54 k-points, bands at 1 k-point): 17 to 18 s each on 16 vCPUs (AMD EPYC).", "Our DFT code, r²SCAN single point with band energies (8 atoms, 128 k-points, bands at 4 k-points): 6 s on 4 vCPUs (AMD EPYC).", "Our DFT code, r²SCAN DFPT Γ-point phonons, permittivity and Born charges with their ground state (8 atoms, 80 k-points, further k-points of its own for the field's response): 9 s on 16 vCPUs (AMD EPYC).", "pydefect, finite-size charge corrections, 12 runs: 2 to 3 s each on 4 vCPUs, summing to 26 s.", "Its runs, timed or not, include those on the perfect crystal, and the semilocal search for the defect's structures."]}}